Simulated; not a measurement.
{"formula": "BeSeO3·H2O", "space_group": "P2_12_12_1", "property": "point defect", "of": {"defect": "Cu on Be's site"}, "method": {"name": "HSE06 supercell at one k-point, with the atoms held where r²SCAN left them after a search in PBEsol, and corrected for its size", "program": "VASP 6.6.1, with our DFT code for the band gap and the permittivities, and pydefect 0.10.1 for the correction", "known_error": "Twelve levels of V to Ni in five semiconductors, none an oxide or halide, lay 0.2 eV too near the valence band on average and up to 0.75."}, "notes": ["Charges from +1 to −3 were calculated, in a supercell of 128 atoms whose images lie 11.2 Å apart. There, at one mean-value k-point, away from Γ, VASP relaxed 19 defect structures with PBEsol, and then, with r²SCAN, the best at each charge that the defect held. A relaxation stops, often at its first step in the second functional, once it is predicted to gain under 4 meV more in the first or 8 meV in the second, and that gain is counted. One that runs out of steps may have up to 50 meV left. The size correction (after Kumagai and Oba) uses a static permittivity of 4.4 to 6.1 by axis.", "VASP then ran HSE06 on five of the defect's structures and on the perfect cell, with the atoms held. Those are the states that were stable in r²SCAN or might become so, with any other spin that lay lowest in PBEsol but that neither of the two could hold, and the hybrid hasn't tested any other charge. The valence-band top is the perfect cell's highest level, moved by r²SCAN's step from its k-point to the true top, and the gap of 6.6 eV is HSE06's by our DFT code.", "Each charge's spin was chosen at a k-point that splits degenerate levels, and in PBEsol unless another came close there, so a higher one may be the true one. Only the nearest neighbours are listed, so longer bonds may be left out.", "The remaining notes are on the crystal's structure and ground state.", "The gap in r²SCAN is typically 20 to 30% too narrow, by our tests."], "caution": "Some of these results are doubtful; see the notes after them.", "structure": {"cell": {"a": 5.593, "b": 7.524, "c": 7.819}, "sites": [["Be", "4a", 0.114, 0.2383, 0.2323], ["H", "4a", 0.1325, 0.5918, 0.5588], ["H", "4a", 0.2269, 0.5381, 0.1845], ["Se", "4a", 0.2077, 0.0842, 0.5764], ["O", "4a", 0.091, 0.0874, 0.0836], ["O", "4a", 0.1614, 0.767, 0.2117], ["O", "4a", 0.21, 0.8302, 0.8841], ["O", "4a", 0.2336, 0.4152, 0.142]], "relaxed_in": "r²SCAN", "starting_structure": "a calculated one from the Materials Project"}, "values": {"host_band_gap_eV": 6.58, "stable_charges": [1, 0, -1, -2, -3], "transition_levels": [{"charges": "+1/0", "above_valence_band_eV": 0.4, "below_conduction_band_eV": 6.18}, {"charges": "0/-1", "above_valence_band_eV": 3.78, "below_conduction_band_eV": 2.8}, {"charges": "-1/-2", "above_valence_band_eV": 5.2, "below_conduction_band_eV": 1.38}, {"charges": "-2/-3", "above_valence_band_eV": 6.55, "below_conduction_band_eV": 0.02}]}, "ground_state": {"method": "r²SCAN", "program": "our DFT code", "energy_above_hull_meV_per_atom": 0, "magnetic_order": "none"}, "notes_on_the_results": {"notes": ["As the Fermi level rises through the gap, the defect's charge goes from +1 to 0, then −1, then −2, then −3. (+1/0) lies 0.40 eV above the valence-band top and 6.18 eV below the conduction-band bottom. (0/−1) lies 3.78 eV above the valence-band top and 2.80 eV below the conduction-band bottom. (−1/−2) lies 5.20 eV above the valence-band top and 1.38 eV below the conduction-band bottom. (−2/−3) lies 6.55 eV above the valence-band top and 0.02 eV below the conduction-band bottom.", "Counting from the valence-band top, the study from r²SCAN's energies, in the same gap, has (+1/0) at 1.03 eV; (0/−1) at 3.52 eV; (−1/−2) at 5.06 eV; (−2/−3) at 6.45 eV.", "At a charge of −1, it has 4 O at 1.91 to 2.18 Å, where Be had 4 O at 1.62 to 1.65 Å, and lies 0.4 Å off the site. At a charge of −2, with one unpaired electron and 61% of the atoms' spin on one Cu, it has 3 O at 1.85 to 2.13 Å, where Be had 4 O at 1.62 to 1.65 Å (of which 1 O is now 2.26 Å away), and lies 0.7 Å off the site, and one O atom has moved 1.1 Å off its site. At a charge of 0, with one unpaired electron and 81% of the atoms' spin on one Cu, it has 4 O at 1.87 to 2.08 Å, where Be had 4 O at 1.62 to 1.65 Å, and lies 0.5 Å off the site. At a charge of −3, it has 4 O at 1.92 to 2.18 Å, where Be had 4 O at 1.62 to 1.65 Å, and lies 0.5 Å off the site, and one O atom has moved 1.1 Å off its site. At a charge of +1, with two unpaired electrons and 51% of the atoms' spin on one Cu, it has 4 O at 1.86 to 1.92 Å, where Be had 4 O at 1.62 to 1.65 Å, and lies 0.5 Å off the site.", "At a charge of −2, HSE06 leaves a force of 0.8 eV/Å, net of any in the perfect cell, on an atom, so that state might gain up to some tenths of an eV by relaxing.", "Where this defect's charge is −2 or −3, an atom has left its site, or a carrier lies some way off, so the defect has no clear centre. The size correction's point charge is then put at whichever of several places, among the defect's parts, makes the correction largest. One point charge describes so extended a defect only roughly, so those energies and their levels are less sure.", "Where Cu has a partly filled d or f shell, its levels are less sure, since its structures and spins come from semilocal functionals, and a hybrid too can misplace such a shell. That near the conduction-band bottom, and at so high a charge, (−2/−3) may not lie in the gap at all, given the error of the correction for the cell's size.", "In the study in r²SCAN, the last electron at a charge of −2 and −3 is bound hardly more deeply, if at all, than one that traps itself in the perfect crystal, which gains 1.43 eV with its self-interaction avoided. So it may belong or pass to the host, and those charges may not be stable. HSE06 often makes so wide a gap too narrow, by a few tenths of an eV or, in the widest, by over 2 eV, so levels may lie further from one edge or both than is given, and one just inside the true gap may be missed."]}, "run_times": {"this_property": ["Our DFT code, r²SCAN single point (32 atoms, 36 k-points): 30 s on 4 vCPUs (Intel Xeon).", "Our DFT code, HSE06 single point with band energies (32 atoms, 16 k-points, bands at 1 k-point): 62 s on 16 vCPUs (AMD EPYC).", "Our DFT code, r²SCAN single point with band energies (32 atoms, 54 k-points, bands at 4 k-points): 25 s on 4 vCPUs (AMD EPYC).", "Our DFT code, r²SCAN DFPT Γ-point phonons, permittivity and Born charges with their ground state (32 atoms, 36 k-points, further k-points of its own for the field's response): 80 s on 16 vCPUs (AMD EPYC).", "pydefect, finite-size charge corrections, 25 runs: 2 to 3 s each on 4 vCPUs (AMD EPYC), summing to 68 s.", "Its runs, timed or not, include those on the perfect crystal, and the semilocal search for the defect's structures."]}}